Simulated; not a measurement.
{"formula": "Sr2EuPaO6", "space_group": "C2/m", "property": "refractive index and optical absorption", "method": {"name": "r²SCAN by independent particles, moved to HSE06's gap, without excitons, local fields, phonons or spin–orbit coupling", "program": "dft", "known_error": "We have no test on magnets, and in our tests on 54 other crystals with direct gaps over 1.2 eV, it missed the refractive index measured below the gap by 3% on average."}, "notes": ["Spin–orbit coupling, which is left out, splits a partly filled f shell, and may change the gap and this spectrum markedly.", "The onsets share the error of HSE06's gap. We have no test on trivalent europium, whose empty 4f level may set the gap, and in our tests on three chalcogenides of divalent europium, whose gaps start from 4f levels, HSE06 was 1 to 1.5 eV narrower than the measured gap.", "Coordinates of k are in the reciprocal axes of the conventional cell.", "The remaining notes are on the crystal's structure and ground state.", "Few compounds of Pa have been made, so a missing competing phase is likelier than usual.", "r²SCAN puts Eu's filled 4f levels too high, which narrows the gap of a compound of divalent Eu or closes it, and its volume can be 5% too small. It also binds trivalent Eu too weakly, by about 0.6 eV for each Eu atom beyond its usual error, in our test against measurement.", "Beside the open 4f shell of trivalent Ce, Eu or Yb, the gap in r²SCAN usually opens at the 4f levels, and was 4 to 8 times too narrow in our tests on five oxides.", "r²SCAN can choose the wrong magnetic order, or give one to a crystal that really has none."], "caution": "Some of these results are doubtful; see the notes after them.", "values": {"refractive_index_at_long_wavelengths": 1.87, "electronic_permittivity": 3.51, "refractive_index_at_589_nm": 1.91, "refractive_index_at_589_nm_by_polarisation": {"perpendicular to the bc plane": 1.88, "along b": 1.91, "along c": 1.93}, "birefringence_at_long_wavelengths": 0.046, "birefringence_at_589_nm": 0.055, "abbe_number": 34, "onset_of_direct_absorption_at_1_per_μm_eV": 3.51, "onset_above_band_gap_eV": 0.12, "onset_of_direct_absorption_at_10_per_μm_eV": 3.66, "direct_absorption_at_589_nm_per_μm": 0, "efficiency_of_an_ideal_solar_cell_0.5_μm_thick_by_direct_absorption_percent": 1.1}, "structure": {"cell": {"a": 10.563, "b": 6.098, "c": 6.106, "beta": 125.11}, "sites": [["Sr", "4i", 0.249, 0, 0.725], ["Eu", "2a", 0, 0, 0], ["Pa", "2d", 0, 0.5, 0.5], ["O", "4i", 0.2623, 0, 0.1453], ["O", "8j", 0.0676, 0.2539, 0.3259]], "relaxed_in": "r²SCAN", "starting_structure": "a guess, made by putting other elements into a structure that a learned potential had relaxed, and scaling its cell"}, "ground_state": {"method": "r²SCAN", "program": "dft", "energy_above_hull_meV_per_atom": 11, "magnetic_order": "ferromagnetic", "kind_of_order_is_decided_in_this_method": false}, "notes_on_the_results": {"notes": ["Every transition is moved up by 2.90 eV, which makes the least direct gap 3.49 eV, as in HSE06. The band gap in HSE06 is 3.39 eV, and without phonons nothing is absorbed between the two.", "The transition across r²SCAN's least direct gap, at the zone-boundary point k = (1, 0, 0), is forbidden or nearly so: its Kane energy 2|p|²/m is under 0.01 eV. No transition at that point up to 3.0 eV higher has a mean Kane energy of 1 eV.", "Some polarisation reaches 1 per μm at 3.50 eV, and at 3.62 eV all of them do, a spread of 0.12 eV. The first polarisation lies at 9° from c and the last at 47° from a, 87° apart.", "Up to 10 eV, the mean ε₂, smoothed by 0.1 eV, has peaks of 0.80 at 3.7 eV and 0.77 at 4.7 eV.", "The shift exceeds the gap that it corrects, so the strength of the absorption near the edge is uncertain. Where that absorption is strong, the index is uncertain too, even at long wavelengths. In a magnet one shift for all transitions is crude, and those within an ion's own shell, which colour many such crystals, are missing. With Pa, spin–orbit coupling could lower the edge by anything from almost nothing to about 1.2 eV, and no value from this spectrum is corrected for that. If p, d or f levels of Pa form a band edge, spin–orbit coupling mixes them, which can brighten a weak or forbidden transition, though not one that parity forbids, and can shrink the spread between polarisations. r²SCAN misplaces the f levels of Eu and Pa, so the transitions from or to them are unreliable.", "The remaining notes are on the crystal's structure and ground state.", "Its Eu has a moment of about 6 μB, which marks it as trivalent, or nearly so. The real trivalent ion has no moment in its ground state, since its orbital moment, which is left out here, cancels its spin. r²SCAN also puts its one empty majority-spin 4f level at or just above the Fermi level, which closes any real gap or makes it far too narrow.", "The magnetic order is undecided, since the lowest states are too close to rank with confidence.", "The gap depends on the order: in r²SCAN and on the same k-points, another state, with opposed spins and no net moment, has a gap that is 0.10 eV wider."]}, "run_times": {"this_property": ["HSE06 single point with band energies (10 atoms, 48 k-points, bands at 6 k-points, spin-polarised): 4.0 min on 16 vCPUs (Intel Xeon).", "r²SCAN single point with independent-particle optics, 2 runs (10 atoms, 6×6×6 k-mesh, spin-polarised): 73 s (1 k-point for the optics, 48 empty bands) and 7.2 min (68 empty bands, k·p interpolation between the k-points) on 16 vCPUs (Intel Xeon).", "Together these used 3.3 vCPU-hours."]}}